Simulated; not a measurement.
{"formula": "CuV2S4", "space_group": "Fd-3m", "property": "relaxed structure and ground state", "method": {"name": "PBE0", "program": "dft", "in_general": "The crystal is relaxed with density functional theory in a plane-wave PAW code, using PBE0, a hybrid functional with a quarter of exact exchange, with spin. DFT starts from a learned potential's guess (PET-MAD or PET-OMat) where that lies near the starting structure, and from the starting structure too where the guess goes far. A few collinear magnetic orders are tried wherever a moment survives, and the relaxation keeps the starting symmetry unless such an order lowers it. All this is at 0 K, for perfectly ordered crystals, without zero-point energy, spin–orbit coupling, a Hubbard U or long-range dispersion forces. Here r²SCAN relaxes each crystal first and searches its magnetic orders. PBE0 then relaxes it again on a coarser k-mesh, and its energy is corrected to the usual mesh by the change that r²SCAN shows between the two. In HSE06, where we tested it, that leaves an error of about 2 meV per atom in an insulator, and up to 20 in a metal. Where both functionals give a crystal no moments and a gap of over 0.15 eV, and r²SCAN shows that the coarser mesh displaces its structure, that is corrected in the same way."}, "notes": ["PBE0 began from r²SCAN's result, and ran on a coarser k-mesh. Its energy is corrected to the usual mesh by the change that r²SCAN shows between the two, which in a metal leaves it uncertain by 5 to 20 meV per atom."], "values": {"volume_Å3_per_atom": 17.44, "density_g_per_cm3": 4.0, "band_gap_eV": 0.0, "magnetic_order": "ferromagnetic", "net_spin_moment_μB_per_formula_unit": 3.05, "largest_atomic_spin_moment_μB": 1.72}, "structure": {"origin_choice": 2, "cell": {"a": 9.921}, "sites": [["Cu", "8a", 0.125, 0.125, 0.125], ["V", "16d", 0.5, 0.5, 0.5], ["S", "32e", 0.2569, 0.2569, 0.2569]], "relaxed_in": "PBE0", "starting_structure": "a calculated one from the Materials Project", "before_relaxation": {"space_group": "Fd-3m", "origin_choice": 2, "cell": {"a": 9.872}, "sites": [["Cu", "8a", 0.125, 0.125, 0.125], ["V", "16d", 0.5, 0.5, 0.5], ["S", "32e", 0.2561, 0.2561, 0.2561]]}}, "notes_on_the_results": {"notes": ["Relaxed CuV₂S₄: space group Fd-3m, 14 atoms in the primitive cell, 17.44 Å³ per atom, 4.00 g/cm³", "Neighbours: Cu has 4 S at 2.27 Å [CuS₄ tetrahedron]. V has 6 S at 2.41 Å [VS₆ octahedron, angles 87 to 93°]. S has 1 Cu at 2.27 Å and 3 V at 2.41 Å. The shortest V–V distance is 3.51 Å.", "Formation energy: −1.064 eV per atom, from fcc Cu (space group Fm-3m), bcc V (space group Im-3m) and orthorhombic S₈ (space group Fddd).", "Magnetism: undecided, since PBE0 can't rank its best parallel and opposed orders. The results here are for the one that is ferromagnetic, with a net moment of 3.05 μB per formula unit (μ₀M = 0.291 T). The moments within atomic spheres, whose radii are about 0.4 of each atom's shortest bond and so grow with it, are Cu −0.10; V 1.70 and 1.14; S −0.10 μB. r²SCAN searched the magnetic orders from six collinear starts, and its best with opposed spins was then relaxed in PBE0 too. In PBE0 that lies 15.4 meV per V above parallel spins, give or take 70 on these k-meshes, which is too little to rank them. The order that can't be ranked against this one has a net moment. In r²SCAN itself, the best order with opposed spins lies 12.9 meV per V above parallel spins.", "The d or f electrons can settle in several states. Started from orbitals that a U had ordered, they end 26 meV per atom lower than from the usual start, before PBE0 moves any atom, and that state is given. The U itself isn't in the result.", "This state strains the crystal by up to 0.3% and shifts atoms by up to 0.03 Å, which is averaged out in the structure above. Before that averaging, 3/4 of V has 6 S (2 at 2.41 and 4 at 2.43 Å) and 1/4 has 6 S at 2.39 Å.", "r²SCAN had relaxed the crystal to 17.10 Å³ per atom.", "Band gap (PBE0): none, so it is a metal."]}, "run_times": {"this_calculation": ["r²SCAN single point, 8 runs (14 atoms): from 6 s (5×5×5 k-mesh, light settings) to 37 s (4×4×4 k-mesh, spin-polarised) on 4 vCPUs, summing to 2.1 min.", "r²SCAN single point, 6 runs (spin-polarised): from 18 s (14 atoms, 7×7×7 k-mesh) to 36 s (28 atoms, 64 k-points, light settings) on 16 vCPUs, summing to 2.7 min.", "r²SCAN relaxation, 2 runs (14 atoms, 6×6×6 k-mesh, spin-polarised, 5 steps): 16 to 28 s each on 16 vCPUs.", "r²SCAN+U single point (14 atoms, 4×4×4 k-mesh, spin-polarised): 33 s on 4 vCPUs (Intel Xeon).", "r²SCAN+U search for the lowest filling of the orbitals, 2 runs (14 atoms, 16 k-points, spin-polarised, light settings): 33 s to 2.9 min each on 4 vCPUs (Intel Xeon).", "r²SCAN+U single point, 15 runs (14 atoms): from 12 s (5×5×5 k-mesh, light settings) to 2.9 min (7×7×7 k-mesh, spin-polarised) on 4 vCPUs (Intel Xeon), summing to 15 min.", "r²SCAN+U single point, 4 runs (28 atoms, spin-polarised): from 35 s (64 k-points, light settings) to 8.6 min (216 k-points) on 16 vCPUs (AMD EPYC), summing to 15 min.", "PBE0 single point (14 atoms, 4×4×4 k-mesh, spin-polarised): 31 s on 16 vCPUs (AMD EPYC).", "PBEsol+U single point (14 atoms, 16 k-points, spin-polarised): 12 s on 4 vCPUs (Intel Xeon).", "PBEsol+U search for the lowest filling of the orbitals, 2 runs (14 atoms, 16 k-points, spin-polarised, light settings): 2.3 to 8.2 min each on 4 vCPUs (Intel Xeon).", "PBEsol+U single point, 9 runs (14 atoms, 16 k-points, spin-polarised): 10 to 26 s each on 4 vCPUs (Intel Xeon), summing to 2.4 min.", "PBE0 single point, 3 runs (14 atoms, 4×4×4 k-mesh, spin-polarised): 17 to 50 min each on 16 vCPUs, summing to 89 min.", "PBE0 relaxation, 2 runs (14 atoms, 4×4×4 k-mesh, spin-polarised, 5 steps): 49 to 67 min each on 16 vCPUs.", "Together these used 62 vCPU-hours."]}}